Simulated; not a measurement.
{"series": "Hf in the voids of amorphous equal alloys of Ta", "what_changes": "the other metal", "about": "These values are gathered from the members' own records, and the series may have further members that aren't given here. A pair of members is compared in the methods that have both. The methods disagree on it if two put it in opposite orders, each by more than any stated margin, and it's otherwise too close to tell if one is within that margin. Signs are counted likewise. A percentage is null where the mean size is within the margin. Agreement between methods doesn't show that they're right.", "quantities": [{"quantity": "the mean solution energy of an extra atom that was put into a void, against its element, in eV", "methods_and_checks": ["Plane-wave PAW DFT, on paths that a learned potential proposed, in cells of 100 to 120 atoms that learned potentials quenched. The other methods are single points on them, and PBEsol's and RPBE's are scaled to their own volumes. This missed its check. In 16 scored cases in glasses of metals alone, the main method's mean barrier was on average 48% from the measured activation energy of diffusion (Hahn et al., 1987; Dörner and Mehrer, 1991; Sharma et al., 1994; Faupel et al., 2003; Rigoni et al., 2024), and too low in all, where our mark was 20%. So these single hops' barriers and rates shouldn't be taken for those of long-range diffusion. Changes between guests in one glass were off by a mean of 0.18 eV, or 65% of their measured size, and 8 of the 8 over 0.3 eV had the right sign. Ag's mean barrier in CuZr was 32% over a doubtful measurement that we had set aside beforehand. No solution energy was checked. Sites differ, so in nitrides and carbides a case's mean solution energy has a standard error of about 0.24 eV (34% of its typical size), and its mean barrier one of 0.23 eV (18%). In other hosts those are 0.16 eV (26%) and 0.18 eV (16%)."], "members": [{"member": "amorphous Co₅₀Ta₅₀"}, {"member": "amorphous Ni₅₀Ta₅₀", "note": "In 5 of 6 places it took a host atom's site.", "r²SCAN": 0.27, "PBEsol": 0.18, "RPBE": 0.2}, {"member": "amorphous Cu₅₀Ta₅₀", "note": "In 4 of 6 places it took a host atom's site. Its record has doubts on 1 of 6 places.", "r²SCAN": 0.35, "PBEsol": 0.33, "RPBE": 0.42}, {"member": "amorphous Ru₅₀Ta₅₀", "note": "In 2 of 6 places it took a host atom's site. Its record has doubts on 1 of 6 places.", "r²SCAN": 0.14, "PBEsol": 0.05, "RPBE": 0.14}]}, {"quantity": "the mean barrier of the lowest single hop that was found from where it came to rest, in eV", "methods_and_checks": ["Plane-wave PAW DFT, on paths that a learned potential proposed, in cells of 100 to 120 atoms that learned potentials quenched. The other methods are single points on them, and PBEsol's and RPBE's are scaled to their own volumes. This missed its check. In 16 scored cases in glasses of metals alone, the main method's mean barrier was on average 48% from the measured activation energy of diffusion (Hahn et al., 1987; Dörner and Mehrer, 1991; Sharma et al., 1994; Faupel et al., 2003; Rigoni et al., 2024), and too low in all, where our mark was 20%. So these single hops' barriers and rates shouldn't be taken for those of long-range diffusion. Changes between guests in one glass were off by a mean of 0.18 eV, or 65% of their measured size, and 8 of the 8 over 0.3 eV had the right sign. Ag's mean barrier in CuZr was 32% over a doubtful measurement that we had set aside beforehand. No solution energy was checked. Sites differ, so in nitrides and carbides a case's mean solution energy has a standard error of about 0.24 eV (34% of its typical size), and its mean barrier one of 0.23 eV (18%). In other hosts those are 0.16 eV (26%) and 0.18 eV (16%)."], "members": [{"member": "amorphous Co₅₀Ta₅₀"}, {"member": "amorphous Ni₅₀Ta₅₀", "note": "In 5 of 6 places it took a host atom's site.", "r²SCAN": 1.71, "PBEsol": 1.69, "RPBE": 1.55}, {"member": "amorphous Cu₅₀Ta₅₀", "note": "In 4 of 6 places it took a host atom's site. Its record has doubts on 1 of 6 places.", "r²SCAN": 1.39, "PBEsol": 1.37, "RPBE": 1.21}, {"member": "amorphous Ru₅₀Ta₅₀", "note": "In 2 of 6 places it took a host atom's site. Its record has doubts on 1 of 6 places.", "r²SCAN": 1.83, "PBEsol": 1.88, "RPBE": 1.72}]}, {"quantity": "the mean energy at that hop's top, against the guest's element, in eV", "methods_and_checks": ["Plane-wave PAW DFT, on paths that a learned potential proposed, in cells of 100 to 120 atoms that learned potentials quenched. The other methods are single points on them, and PBEsol's and RPBE's are scaled to their own volumes. This missed its check. In 16 scored cases in glasses of metals alone, the main method's mean barrier was on average 48% from the measured activation energy of diffusion (Hahn et al., 1987; Dörner and Mehrer, 1991; Sharma et al., 1994; Faupel et al., 2003; Rigoni et al., 2024), and too low in all, where our mark was 20%. So these single hops' barriers and rates shouldn't be taken for those of long-range diffusion. Changes between guests in one glass were off by a mean of 0.18 eV, or 65% of their measured size, and 8 of the 8 over 0.3 eV had the right sign. Ag's mean barrier in CuZr was 32% over a doubtful measurement that we had set aside beforehand. No solution energy was checked. Sites differ, so in nitrides and carbides a case's mean solution energy has a standard error of about 0.24 eV (34% of its typical size), and its mean barrier one of 0.23 eV (18%). In other hosts those are 0.16 eV (26%) and 0.18 eV (16%)."], "members": [{"member": "amorphous Co₅₀Ta₅₀"}, {"member": "amorphous Ni₅₀Ta₅₀", "note": "In 5 of 6 places it took a host atom's site.", "r²SCAN": 1.98, "PBEsol": 1.87, "RPBE": 1.75}, {"member": "amorphous Cu₅₀Ta₅₀", "note": "In 4 of 6 places it took a host atom's site. Its record has doubts on 1 of 6 places.", "r²SCAN": 1.74, "PBEsol": 1.69, "RPBE": 1.63}, {"member": "amorphous Ru₅₀Ta₅₀", "note": "In 2 of 6 places it took a host atom's site. Its record has doubts on 1 of 6 places.", "r²SCAN": 1.98, "PBEsol": 1.94, "RPBE": 1.87}]}]}